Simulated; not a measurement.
{"formula": "Ba3Mg2", "space_group": "P4/mmm", "property": "magnetic ground state among collinear orders", "method": {"name": "r²SCAN", "program": "dft", "known_error": "On metals with no moment on V to Ni or in an f shell in our tests, it told rightly whether a magnet has a net moment or is an antiferromagnet in 4 of 7, gave moments to 7 of 18 that have no magnetic order, and made weak magnets' moments several times too large. Its competing phases and elements may have used any of our builds. Put on one zero, their energies agreed within 0.13 meV per atom in nine of ten, but about one magnetic run in fifty ended in another state."}, "notes": ["The moments are spins alone, and a site's is that within a sphere whose radius is about 0.4 of its atom's shortest bond.", "A label such as Ba2 counts that element's sites, in the structure's order."], "caution": "Some of these results are doubtful; see the notes after them.", "values": {"magnetic_order": "ferromagnetic", "kind_of_order_is_decided_in_this_method": false, "net_moment_μB_per_formula_unit": 0.16, "magnetisation_T": 0.008, "site_moments_μB": {"Ba2": -0.06, "Mg2": 0.07}, "spin_polarisation_at_fermi_level_percent": -17, "list_of_orders": [{"order": "weak moments", "energy_meV_per_magnetic_atom": 0}, {"order": "no moments", "energy_meV_per_magnetic_atom": 12.8}]}, "structure": {"cell": {"a": 4.392, "c": 24.481}, "sites": [["Ba", "1a", 0, 0, 0], ["Ba", "1d", 0.5, 0.5, 0.5], ["Ba", "2g", 0, 0, 0.1788], ["Ba", "2g", 0, 0, 0.3556], ["Mg", "2h", 0.5, 0.5, 0.0883], ["Mg", "2h", 0.5, 0.5, 0.2676]], "relaxed_in": "r²SCAN", "starting_structure": "a calculated one from the Alexandria database"}, "ground_state": {"method": "r²SCAN", "program": "dft", "energy_above_hull_meV_per_atom": 16}, "notes_on_the_results": {"notes": ["By their coarse meshes of k-points, the list's energies can be several meV off.", "The polarisation is averaged over about 0.1 eV, and is negative since it favours the minority spin.", "The magnetic order is undecided, since no order with opposed spins was tried. The values are for parallel spins. DFT often gives a metal weak moments that the real one lacks, so this one's may not be real.", "This is the lowest state found from two collinear starts. The list's distances and energies, per magnetic atom, are from rougher runs with fewer k-points, on the structure relaxed from parallel spins. With the two compared states relaxed and with the full k-points, the best other state, which has no moments, lies 12.9 meV per magnetic atom higher. The atoms that count as magnetic here are 1/6 of the Ba and half of the Mg."]}}